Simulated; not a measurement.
{"formula": "SnOF2", "space_group": "P2_1", "property": "relaxed structure and formation energy", "method": {"name": "r²SCAN", "program": "dft", "known_error": "On oxides and halides in our tests, it missed measured formation enthalpies by 0.07 eV per atom and volumes by 1% on average. Its competing phases and elements may have used any of our builds. Put on one zero, their energies agreed within 0.13 meV per atom in nine of ten, but about one magnetic run in fifty ended in another state."}, "notes": ["The values with spin–orbit coupling rest on a further run, with no atom moved. All the others leave it out.", "The hull is built from a list of measured and predicted phases of these elements, in the same method. Most of those were relaxed by a learned potential and then loosely by DFT, which in a few left the potential's cell as it was.", "A label such as Sn1 counts that element's sites, in the structure's order.", "The formation energy is relative to grey Sn, O₂ molecules and F₂ molecules.", "Our list of phases has no other structure of this formula, so none was compared.", "The gap of an oxide of Zn, Cd, In or tetravalent Sn in r²SCAN is often half the real one."], "values": {"formation_energy_eV_per_atom": -2.229, "energy_above_hull_meV_per_atom": 111, "cohesive_energy_eV_per_atom": 4.19, "band_gap_eV": 2.04, "gap_is_direct": false, "least_direct_gap_eV": 2.11, "density_g_per_cm3": 5.72, "volume_Å3_per_atom": 12.54, "magnetic_order": "none", "formation_energy_with_spin_orbit_eV_per_atom": -2.223, "band_gap_with_spin_orbit_eV": 2.04, "least_direct_gap_with_spin_orbit_eV": 2.12, "dimensions_of_bonding": 3, "is_polar": true, "nearest_neighbours_Å": {"Sn–F": 1.92, "Sn–O": 1.94}, "neighbours": {"Sn1": "4 F at 1.92 to 2.10 Å and 2 O at 1.94 and 2.09 Å [SnF₄O₂ octahedron, angles 74 to 106°]", "Sn2": "3 O (1 at 1.94, 1 at 2.06 and 1 at 2.08 Å) and 3 F (1 at 2.06 and 2 at 2.07 Å) [SnO₃F₃ octahedron, angles 74 to 102°]", "O1": "2 Sn at 1.94 Å (137° apart)", "O2": "3 Sn (1 at 2.06, 1 at 2.08 and 1 at 2.09 Å)", "F1": "2 Sn at 2.07 and 2.10 Å (105° apart)", "F2 and F4": "2 Sn at 2.04 to 2.07 Å (164 to 178° apart)", "F3": "1 Sn at 1.92 Å"}, "shortest_distances_of_other_pairs_Å": {"Sn–Sn": 3.3}, "lowest_mixture_of_other_formulas": [{"formula": "SnF4", "space_group": "I4/mmm", "share_of_atoms": 0.625, "formation_energy_eV_per_atom": -2.623, "structure_is_from": "the Materials Project"}, {"formula": "SnO2", "space_group": "P4_2/mnm", "share_of_atoms": 0.375, "formation_energy_eV_per_atom": -1.869, "structure_is_from": "the Materials Project"}], "energy_above_that_mixture_meV_per_atom": 111}, "measured": ["Measured on SnOF2 (cubic): density 4.77 g/cm³."], "structure": {"cell": {"a": 4.975, "b": 7.377, "c": 5.576, "beta": 101.3}, "sites": [["Sn", "2a", -0.0046, 0, 0.1776], ["Sn", "2a", 0.4702, 0.2118, 0.5755], ["O", "2a", 0.2015, 0.282, 0.7665], ["O", "2a", 0.3336, 0.9536, 0.4592], ["F", "2a", 0.2017, 0.2485, 0.2446], ["F", "2a", 0.2265, 0.6347, 0.6085], ["F", "2a", 0.2335, 0.9333, 0.9603], ["F", "2a", 0.2707, 0.6013, 0.1252]], "relaxed_in": "r²SCAN", "before_relaxation": {"source": "a calculated one from the Open Quantum Materials Database", "space_group": "P2_1", "cell": {"a": 4.948, "b": 7.327, "c": 5.47, "beta": 99.35}, "sites": [["Sn", "2a", 0.006, 0, 0.166], ["Sn", "2a", 0.4648, 0.2112, 0.5787], ["O", "2a", 0.1835, 0.2744, 0.7743], ["O", "2a", 0.3325, 0.9532, 0.4536], ["F", "2a", 0.2086, 0.2547, 0.2414], ["F", "2a", 0.2161, 0.6294, 0.6004], ["F", "2a", 0.2525, 0.9296, 0.9407], ["F", "2a", 0.2781, 0.6017, 0.1189]]}}, "notes_on_the_results": {"notes": ["DFT reaches this structure both by itself and after a learned potential has taken the relaxation's first steps. No distortion of lower symmetry was looked for, except any that an order of spins or orbitals brings, so the crystal may be unstable against one.", "Through its 2 O and 4 F, Sn1 shares an edge with 1 Sn, and corners with 4 Sn (Sn–O/F–Sn 113 to 178°). Through its 3 O and 3 F, Sn2 shares an edge with 1 Sn, and corners with 6 Sn (Sn–O/F–Sn 113 to 178°).", "No moments survive from a start with parallel spins.", "The band gap is indirect, from the zone-boundary point k = (0.5, 0, 0) to Γ. The least direct gap lies at Γ. Here k is in the reciprocal axes of the conventional cell."]}, "run_times": {"relaxation_and_ground_state": ["The learned potential PET-MAD, first guess at the structure, which DFT may not use (16 atoms): 12 s on 4 vCPUs (AMD EPYC).", "r²SCAN single point, 3 runs (16 atoms): from 6 s (36 k-points) to 17 s (48 k-points, spin-polarised) on 4 vCPUs (AMD EPYC), summing to 40 s.", "r²SCAN single point (16 atoms, 224 k-points): 12 s on 16 vCPUs (AMD EPYC).", "r²SCAN relaxation (16 atoms, 48 k-points, 6 steps): 11 s on 16 vCPUs (AMD EPYC).", "r²SCAN relaxation (16 atoms, 36 k-points, 5 steps): 14 s on 4 vCPUs (AMD EPYC).", "r²SCAN single point with band energies (16 atoms, 48 k-points, bands at 101 k-points): 10 s on 16 vCPUs (AMD EPYC).", "r²SCAN single point with band energies (16 atoms, 48 k-points, bands at 25 k-points): 10 s on 4 vCPUs (AMD EPYC).", "r²SCAN+SOC single point with band energies (16 atoms, 36 k-points, bands at 13 k-points): 13 s on 16 vCPUs (AMD EPYC).", "Together these used 17 vCPU-minutes."]}}